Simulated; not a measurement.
{"formula": "Na2AgAs", "space_group": "Cmcm", "property": "lattice thermal conductivity", "of": {"temperature_K": 600}, "method": {"name": "the phonons' Boltzmann equation with three-phonon, four-phonon and isotope scattering, and wave-like tunnelling between branches, on forces from r²SCAN", "program": "The DFT code, phono3py 4.13 and FourPhonon 1.3, with our own scripts for the force constants", "known_error": "In our tests near 300 K, some in PBEsol, crystals that were too anharmonic for this method or had imaginary modes came out at 0.3 to 4 times the measured value."}, "notes": ["Wavevectors q are in the reciprocal axes of the conventional cell.", "The remaining notes are on the crystal's structure and ground state.", "A measured crystal that otherwise matches it is reported with a distortion to a lower symmetry, which the calculated one lacks."], "caution": "Some of these results are doubtful; see the notes after them.", "structure": {"cell": {"a": 8.776, "b": 7.395, "c": 5.595}, "sites": [["Na", "8g", 0.1765, 0.355, 0.25], ["Ag", "4a", 0, 0, 0], ["As", "4c", 0, 0.7135, 0.25]], "relaxed_in": "r²SCAN", "starting_structure": "a measured one from the Crystallography Open Database"}, "values": {"conductivity_W_per_m_K": null}, "ground_state": {"method": "r²SCAN", "program": "dft", "energy_above_hull_meV_per_atom": 0, "magnetic_order": "none"}, "notes_on_the_results": {"notes": ["The conductivity isn't settled, since in displacements as large as thermal motion's at 600 K the cubic forces are 35.8% of the harmonic ones, and we trust force constants of the lattice at rest only up to 30%. The fitted force constants give no imaginary phonon.", "Its phonons' widths are on average 9.9% of their frequencies, where we trust this perturbation theory only up to 8%. The solution itself came to 0.72 W/(m K), as a mean over directions. That and the figures below may be far off, and count as no values. In our tests, crystals that were too anharmonic mostly came out at 0.4 to 0.9 times their measured conductivities, but CuI at 4 times. The force constants were fitted to the forces in 140 randomly displaced supercells, with Born charges found by perturbation theory with r²SCAN.", "By direction, the solution came to 0.58 W/(m K) along a, 0.68 along b and 0.90 along c.", "The heat capacity is 1.81 MJ/(m³ K). In displacements as large as classical thermal motion's, the cubic forces are 36% of the harmonic ones. The strongest bonds set that figure, which says little of a loosely held atom. Over all the modes, most of which carry little heat, the phonons' widths are on average 9.9% of their frequencies. Four-phonon collisions make 21% of the scattering of those that carry the heat.", "Half of the heat is carried by phonons below 41 cm⁻¹, and nine tenths below 124, in a spectrum that reaches 255. Half is carried by free paths of over 4.1 nm, in modes that hold 1.4% of the heat capacity. Half is carried by phonons that are faster than 1.9 km/s, and half by those that live longer than 2.1 ps. These medians follow whichever modes still carry the heat, so more scattering can raise them.", "By frequency, in steps of 20 cm⁻¹ from zero, the shares of the heat are 16, 32, 21, 7, 8, 5, 3, 2 and 1%, with 4% above 180. By branch, counted from the lowest at each wavevector, the first 6 carry 21, 27, 21, 3, 5 and 2%, and the other 18 together 20%.", "These are the 8 modes with the largest shares of the heat on this mesh of 1,386 wavevectors, each with its number of equivalent wavevectors, its frequency, speed and lifetime, and their joint share: branch 3 at q = (0, 1/9, 0), ×2, 20 cm⁻¹, 3.8 km/s, 16 ps, 2.5%; branch 3 at q = (1/7, 0, 0), ×2, 21 cm⁻¹, 3.7 km/s, 15 ps, 2.4%; branch 2 at q = (1/7, 1/9, 1/11), ×8, 23 cm⁻¹, 2.9 km/s, 7.3 ps, 2.1%; branch 2 at q = (1/7, 1/9, 0), ×4, 19 cm⁻¹, 2.5 km/s, 16 ps, 1.9%; branch 3 at q = (1/7, 1/9, 0), ×4, 25 cm⁻¹, 3.2 km/s, 9.3 ps, 1.8%; branch 3 at q = (1/7, 1/9, 1/11), ×8, 33 cm⁻¹, 3.6 km/s, 3.7 ps, 1.7%; branch 2 at q = (0, 1/9, 0), ×2, 13 cm⁻¹, 2.6 km/s, 22 ps, 1.5%; branch 3 at q = (0, 1/9, 1/11), ×4, 31 cm⁻¹, 4.0 km/s, 4.7 ps, 1.4%. The modes nearest Γ also stand for the longer waves that the mesh misses, so their shares, and those of the lowest frequencies, depend on the mesh. The four-phonon rates are sampled at random, so the lifetime and share of a mode that is scattered mostly that way can be far off.", "It would be 23% higher without four-phonon scattering, the same with one isotope of each element, and the same by relaxation times. Tunnelling between modes gives 27% of it, or 0.19 W/(m K), which is left out of the shares of the heat above. Our own correction for the longest sound waves, which phono3py's mesh samples poorly, gives 8% of the conductivity. In grains of 100 nm, whose walls scatter every phonon, it is 0.66 W/(m K), or 92% as much. That includes 0.19 W/(m K) of tunnelling, which was calculated again with the walls' scattering added to the modes' widths. Of the heat in those grains, tunnelling aside, half is carried below 45 cm⁻¹ and nine tenths below 129, and the lowest three branches carry 66%. With tunnelling, the conductivity within such a grain is 0.52 W/(m K) along a, 0.61 along b and 0.86 along c. Tunnelling isn't calculated again for the mean values without four-phonon scattering and with one isotope of each element, but is held at 0.19 W/(m K).", "By the fitted force constants, the lowest optical mode at Γ is 61 cm⁻¹, moving the atoms mostly along a, with 100% of its kinetic energy on Ag; and the lowest mode of the waves that double the cell, at q = (0, 0, 1/2), is 42 cm⁻¹, moving the atoms mostly along a, with 66% of its kinetic energy on Ag, 21% on As and 13% on Na. A mode can be low because its atoms are heavy, so these shares needn't show which atom is held most loosely.", "At 600 K its phonons are strongly damped. Heat then also shifts their frequencies, which is left out, and can change the value by a third or more.", "A separate calculation of its harmonic spectrum, by frozen waves, found no imaginary mode at its own wavevectors.", "The remaining notes are on the crystal's structure and ground state.", "The crystal's relaxation began in space group C222_1 with 8 atoms in the primitive cell, and ended within 0.03 Å of the higher symmetry of space group Cmcm.", "At its size, the gap in r²SCAN is typically 20 to 40% too narrow, by our tests, and can be under half the real one."]}, "run_times": {"this_property": ["Drawing of randomly displaced supercells: 1 s on 4 vCPUs (AMD EPYC).", "r²SCAN single point, 50 runs: from 8 s (40 atoms, 2×2×2 k-mesh) to 18 s (40 atoms, 12 k-points) on 16 vCPUs (AMD EPYC), summing to 9.2 min.", "r²SCAN single point, 94 runs: from 10 s (24 atoms, 2×2×2 k-mesh) to 33 s (32 atoms, 12 k-points) on 4 vCPUs (AMD EPYC), summing to 32 min.", "r²SCAN DFPT permittivity and Born charges with their ground state (8 atoms, 144 k-points, 480-point k-mesh for the density and further k-points of its own for the field's response): 37 s on 16 vCPUs (AMD EPYC).", "phono3py and FourPhonon, phonon Boltzmann transport with three-phonon scattering and randomly sampled four-phonon processes, after a fit of force constants to given forces (8 atoms, 1,386 three-phonon q-points): 4.5 min on 16 vCPUs (AMD EPYC).", "Together these used 5.9 vCPU-hours."]}}